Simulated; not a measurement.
{"material": "amorphous Ge₄₅Se₃₉Te₁₆", "nominal_atomic_percent": {"Ge": 45.0, "Se": 39.0, "Te": 16.0}, "how_its_cells_were_made": "A learned potential (a NEP) cooled 6 melts of about 100 atoms (starting temperature 1200 K) at 0.7 K/ps, under 0.3 GPa, and another, PET-MAD, annealed them. VASP, in r²SCAN+rVV10 without spin, then relaxed each glass's atoms and volume at 0 K. The melts were cooled under a load, which was chosen to bring six trial glasses near their measured densities. So fast a quench leaves more disorder than a real glass has, and the composition may really crystallise or unmix.", "cells": 6, "density": {"method": "The volume that VASP's r²SCAN+rVV10 gave after the learned potential's quench.", "known_error": "It was about 4% under the measured density in 32 chalcogenide glasses and films.", "g_per_cm3": 4.89}, "thermal_conductivity": {"method": "Calculated by the harmonic theory of Allen and Feldman, in r²SCAN+rVV10 without spin, by our plane-wave PAW DFT code. That relaxed each cell's atoms again at its volume, to 0.003 eV/Å, and found its force constants by perturbation theory, at 300 eV and Γ. They were interpolated to 4×4×4 wavevectors, with the long-ranged forces of the Born charges. Those forces are left out in cell 1, where the filled and empty levels at that k-point, which may be a defect's, lie within 0.5 eV, and the levels there are smeared by 0.05 eV. A mode's diffusivity sums its couplings to the others by the heat flux, and we gave that sum's delta function a Gaussian's standard deviation of 0.38 meV, which is four spacings of the lower half of the modes. The modes have Bose–Einstein statistics, and the structure is frozen at every temperature. Anharmonicity, the long free paths of sound waves, any electrons' heat and a film's interfaces are left out.", "known_error": "It usually reads low, and it failed its check on changes. For about 35 chalcogenide glasses and films at room temperature, it gave a median of about 0.75 of the measured value, and 0.6 to 1.15 for eight in ten. Most bulk selenides read about 0.7, as did Ge₂Sb₂Te₅, the best-measured film, while one laboratory's films and two Te-rich glasses mostly read high. It followed the changes among bulk Ge–Ga–Se glasses, but among like tellurides it did worse than assuming none. Other temperatures are unchecked, and many such glasses soften or crystallise below 600 K.", "numerical_tests": "In tests on about ten chalcogenide cells, another k-point moved the value at 300 K by up to 4%, and the recommended 500 eV by about 1% at most. Leaving out the Born charges' forces lowered it by 2 to 6%. VASP's force constants, with our own sum, gave 7% more in one cell. Twice the atoms moved GeSe₂'s by −1 ± 3%.", "cautions": ["Some of these results are doubtful; see the notes after them."], "at_300_k_w_per_m_k": 0.173, "its_standard_error_over_the_cells": 0.003, "by_cell_at_300_k_w_per_m_k": {"1": 0.165, "2": 0.167, "3": 0.184, "4": 0.182, "5": 0.176, "6": 0.166}, "thermal_diffusivity_at_300_k_mm2_per_s": 0.125, "by_temperature_w_per_m_k": {"100 K": 0.156, "150 K": 0.166, "200 K": 0.17, "250 K": 0.172, "300 K": 0.173, "400 K": 0.174, "500 K": 0.175, "600 K": 0.175}, "notes_on_the_results": {"cautions": ["In cell 2, some interpolated modes away from Γ are imaginary, and are left out."]}}, "minimum_thermal_conductivity": {"method": "Cahill and Pohl's formula, for comparison, with the speeds of sound from Voigt's averages of VASP's r²SCAN+rVV10 elastic constants. For those a learned potential proposed how the ions follow a strain.", "known_error": "It reads high. For about 35 chalcogenides, the value at 300 K was a median 1.3 times the measured one, and 1.1 to 2.1 for eight in ten. Such cells' Young's moduli average about 14% under the measured ones, so the speeds are probably a little low.", "longitudinal_and_transverse_speeds_km_per_s": [2.56, 1.42], "at_300_k_w_per_m_k": 0.32, "at_high_temperature_w_per_m_k": 0.32}, "thermodynamics": {"method": "Our harmonic sums over the same r²SCAN+rVV10 modes of our DFT code, at constant volume.", "known_error": "They weren't checked against measurements. They leave out anharmonicity, expansion, the glass transition and the configurational entropy.", "heat_capacity_j_per_g_k": {"100 K": 0.214, "150 K": 0.252, "200 K": 0.27, "250 K": 0.279, "300 K": 0.284, "400 K": 0.29, "500 K": 0.292, "600 K": 0.294}, "vibrational_entropy_at_300_k_j_per_k_and_mole_of_atoms": 41.8, "zero_point_energy_mev_per_atom": 25.0}, "vibrations": {"method": "Our sums over the same harmonic r²SCAN+rVV10 modes and Allen–Feldman diffusivities of our DFT code, with the cells pooled. A participation ratio is 1 where all atoms share a mode's energy equally.", "known_error": "They weren't checked against measurements. In four cells of various glasses, VASP's wavenumbers agreed within about 5 cm⁻¹ (root mean square). So small a cell describes the lowest band poorly, and overstates a localised mode's participation ratio.", "columns": ["per cent of the modes", "their mean diffusivity in mm²/s", "per cent of the conductivity at 300 K", "their mean participation ratio at Γ", "per cent of the infrared intensity at Γ, by the Born charges of cells 2, 3, 4, 5 and 6"], "by_wavenumber_per_cm": {"0 to 20": [1.7, 0.679, 9.7, 0.3, 0.3], "20 to 40": [7.5, 0.322, 20.3, 0.42, 1.7], "40 to 60": [11.3, 0.226, 21.3, 0.46, 3.2], "60 to 80": [12.0, 0.176, 17.7, 0.48, 4.0], "80 to 100": [11.3, 0.13, 12.1, 0.46, 6.5], "100 to 120": [7.6, 0.088, 5.5, 0.37, 5.2], "120 to 140": [5.3, 0.053, 2.3, 0.23, 6.5], "140 to 160": [6.0, 0.047, 2.3, 0.2, 10.9], "160 to 180": [6.3, 0.05, 2.5, 0.21, 11.7], "180 to 200": [6.6, 0.041, 2.1, 0.2, 11.4], "200 to 220": [5.5, 0.033, 1.4, 0.16, 8.7], "220 to 240": [5.0, 0.026, 1.0, 0.13, 8.6], "240 to 260": [4.9, 0.025, 0.9, 0.12, 9.4], "260 to 280": [4.6, 0.017, 0.6, 0.1, 6.1], "280 to 300": [3.3, 0.012, 0.3, 0.07, 4.4], "300 to 320": [0.9, 0.002, 0.0, 0.04, 1.2]}}, "dielectric_response": {"method": "Perturbation theory in r²SCAN+rVV10 by our DFT code, on one shifted k-point, with the ions' part from the harmonic modes at Γ. One soft mode can dominate that part in a cell, so these are medians over cells 2, 3, 4, 5 and 6.", "known_error": "These weren't checked against measurements, and defect levels in a quenched cell's gap can inflate them. In 99 chalcogenide cells the electronic constant was a median 6% above that of a method in VASP, and the static one 9%. In cells 2, 3, 4, 5 and 6, the program warned that the k-points may be too few for this response.", "electronic_dielectric_constant": 12.4, "static_dielectric_constant": 23.8, "mean_born_charges_e": {"Ge": 2.18, "Se": -1.99, "Te": -1.42}}, "run_times": ["r²SCAN+rVV10 relaxation, perturbation theory and Allen–Feldman sums in our DFT code (100 atoms): 772 s on 16 vCPUs (AMD EPYC).", "r²SCAN+rVV10 relaxation, perturbation theory with a field and Allen–Feldman sums in our DFT code, 5 runs (100 atoms): 881 to 1,123 s each on 16 vCPUs (AMD EPYC)."]}